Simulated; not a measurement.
{"formula": "Sr2MgAsP", "space_group": "Cmc2_1", "property": "electric field gradients and quadrupole couplings", "method": {"name": "r²SCAN+rVV10", "program": "dft", "known_error": "In our tests on 74 crystals, 83 quadrupole couplings of various elements lay typically 10% from the measured ones, and within 25% four times in five, though small ones can be far off."}, "notes": ["The gradients are for atoms at rest. Vzz is the tensor's principal value of largest size. A coupling is the size of eQVzz/h, for the isotope's tabulated quadrupole moment Q (Stone, IAEA, INDC(NDS)-0833, 2021). A site's number counts its element's sites in the structure's order.", "The remaining notes are on the crystal's structure and ground state.", "The gap in r²SCAN+rVV10 is typically 20 to 30% too narrow, by our tests."], "caution": "Some of these results are doubtful; see the notes after them.", "structure": {"cell": {"a": 4.363, "b": 16.485, "c": 7.674}, "sites": [["Sr", "4a", 0, 0.0396, 0], ["Sr", "4a", 0, 0.2067, 0.3433], ["Mg", "4a", 0, 0.4039, 0.1506], ["As", "4a", 0, 0.4388, 0.7984], ["P", "4a", 0, 0.1701, 0.7307]], "relaxed_in": "r²SCAN+rVV10", "starting_structure": "a calculated one from the Open Quantum Materials Database"}, "values": {"sites": {"Sr1": {"Vzz_1e21_V_per_m2": 4.55, "asymmetry": 0.5, "isotope": "87Sr", "quadrupole_coupling_size_MHz": 33.6, "highest_NQR_line_MHz": 5.48}, "Sr2": {"Vzz_1e21_V_per_m2": 5.51, "asymmetry": 0.45, "isotope": "87Sr", "quadrupole_coupling_size_MHz": 40.6, "highest_NQR_line_MHz": 6.66}, "Mg": {"Vzz_1e21_V_per_m2": -1.06, "asymmetry": 0.72, "isotope": "25Mg", "quadrupole_coupling_size_MHz": 5.09, "highest_NQR_line_MHz": 1.41}, "As": {"Vzz_1e21_V_per_m2": -7.24, "asymmetry": 0.88, "Vzz_axis": "along a", "isotope": "75As", "quadrupole_coupling_size_MHz": 54.5, "highest_NQR_line_MHz": 30.5}, "P": {"Vzz_1e21_V_per_m2": -2.13, "asymmetry": 0.18}}}, "ground_state": {"method": "r²SCAN+rVV10", "program": "dft", "energy_above_hull_meV_per_atom": 0, "magnetic_order": "none"}, "notes_on_the_results": {"notes": ["By Löwdin's projections, As's p orbital along the axis of Vzz holds 1.45 electrons, and the two across it 1.43 each on average. These counts move charge from anions to cations, so they compare only between sites with like neighbours, and to about 0.03 electron. In our tests an imbalance of under 0.2 electron followed the gradient poorly.", "Where the asymmetry is near 1, Vzz's sign and axis say little."]}, "run_times": {"this_property": ["r²SCAN+rVV10 single point with electric field gradients (10 atoms, 160 k-points): 28 s on 4 vCPUs (AMD EPYC).", "r²SCAN+rVV10 single point (10 atoms, 160 k-points): 36 s on 4 vCPUs (AMD EPYC).", "Together these used 4.3 vCPU-minutes."]}}